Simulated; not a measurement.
{"series": "F that leaves one passivated site, to end in a nearby bond (at H106, a dangling bond on Si, backed by three Si (a centre of the Pb family)) in a stack of SiO₂ on Si(001) (model 3), by the charge", "what_changes": "the charge", "about": "These values are gathered from the members' own records, and the series may have further members that aren't given here. A pair of members is compared in the methods that have both. The methods disagree on it if two put it in opposite orders, each by more than any stated margin, and it's otherwise too close to tell if one is within that margin. Signs are counted likewise. A percentage is null where the mean size is within the margin. Agreement between methods doesn't show that they're right.", "quantities": [{"quantity": "the reverse barrier, in eV"}, {"quantity": "the top's height over the separated reactants, with the site neutral, any molecule in the gas and any carrier at the band edge of Si, in eV", "methods_and_checks": [{"for": ["no added charge"], "about": "Plane-wave PAW DFT, with waves that fade out about a cutoff of 510 eV and end at 561, the one k-point (¼, ¼, ¼) and 0.01 eV of Gaussian smearing. A learned potential proposed each route, and r²SCAN and HSE06 each relaxed its ends and its elastic band, unless a member's note says otherwise. The other hybrids are single points on HSE06's path, and the other functionals on r²SCAN's. Each member has its own lowest route, so the partner atoms can differ, as well as what the series changes. A route has a start and an end. Each is this route's own local minimum, with the reactants or the products side by side, and their lowest form can lie well under it. A site alone was relaxed once from the clean stack's structure, with no search for lower forms. Against 10 measured activation energies of H₂'s reaction with dangling bonds and of the H's loss, with zero-point terms, HSE06 was 0.35 eV off on average (16% of their size). That missed our marks, but beat predicting no change between like cases. The others' mean misses were: HISS 0.36 eV (17%), r²SCAN 0.39 eV (18%). At the Si and Ge of a channel, its barriers counted from H₂ in the gas were on average 0.33 eV too low (21%), and its energies to free an H atom 0.48 eV too high (18%). Some of the measured barriers count from H₂ dissolved in the oxide, which could move that first error by 0.1 eV (6%) either way. Those are all in Si, SiGe, SiC or SiO₂, and no other material's, passivant's or step's energy was checked. On SiO₂ on Si(001) (model 3): The disorder of so small a cell leaves a built-in field of about 0.5 V/nm in the film, in HSE06, which shifts its levels with depth."}, {"for": ["+1"], "about": "Plane-wave PAW DFT, with waves that fade out about a cutoff of 510 eV and end at 561, the one k-point (¼, ¼, ¼) and 0.01 eV of Gaussian smearing. A learned potential proposed each route, and r²SCAN and HSE06 each relaxed its ends and its elastic band, unless a member's note says otherwise. The other hybrids are single points on HSE06's path, and the other functionals on r²SCAN's. Each member has its own lowest route, so the partner atoms can differ, as well as what the series changes. A route has a start and an end. Each is this route's own local minimum, with the reactants or the products side by side, and their lowest form can lie well under it. A site alone was relaxed once from the clean stack's structure, with no search for lower forms. Against 10 measured activation energies of H₂'s reaction with dangling bonds and of the H's loss, with zero-point terms, HSE06 was 0.35 eV off on average (16% of their size). That missed our marks, but beat predicting no change between like cases. The others' mean misses were: HISS 0.36 eV (17%), r²SCAN 0.39 eV (18%). At the Si and Ge of a channel, its barriers counted from H₂ in the gas were on average 0.33 eV too low (21%), and its energies to free an H atom 0.48 eV too high (18%). Some of the measured barriers count from H₂ dissolved in the oxide, which could move that first error by 0.1 eV (6%) either way. Those are all in Si, SiGe, SiC or SiO₂, and no other material's, passivant's or step's energy was checked. For SiO₂ on Si(001) (model 3), the HSE06 barrier for holes from Si into amorphous SiO₂, as a mean over its interfaces, is 0.69 eV (15%) under the median of 4 laboratories' measurements. For SiO₂ on Si(001) (model 3), the HSE06 barrier for electrons from the valence edge of Si into amorphous SiO₂, as a mean over its interfaces, is 0.55 eV (13%) under the median of 2 laboratories' measurements. On SiO₂ on Si(001) (model 3): The disorder of so small a cell leaves a built-in field of about 0.5 V/nm in the film, in HSE06, which shifts its levels with depth."}], "members": [{"member": "no added charge", "note": "It breaks Si93–Si101 and Si100–F209. It forms Si93–F209 and Si101–F209. In HSE06 the path passes a well of at least 0.51 eV, so it is more than one step, and only one of its tops was climbed. In r²SCAN the path passes a well of at least 0.42 eV, so it is more than one step, and only one of its tops was climbed.", "HSE06": 3.1, "HISS": 3.22, "RPBE": 3.01}, {"member": "+1", "note": "It breaks Si93–Si101 and Si100–F209. It forms Si93–F209 and Si101–F209. In HSE06 the path passes a well of at least 0.50 eV, so it is more than one step, and only one of its tops was climbed. In r²SCAN the path passes a well of at least 0.46 eV, so it is more than one step, and only one of its tops was climbed.", "HSE06": 3.2, "HISS": 3.29}], "agreement": {"margin": 0.05, "all methods": {"on_each_member's_sign": {"agree": 2, "disagree": 0}, "on_each_pair's_order": {"agree": 1, "disagree": 0}}, "HISS against HSE06": {"on_each_member's_sign": {"agree": 2, "disagree": 0}, "on_each_pair's_order": {"agree": 1, "disagree": 0}, "mean_difference": 0.105, "mean_absolute_difference_as_percent_of_the_mean_size": 3.3, "mean_absolute_difference_in_changes_between_members_as_percent_of_their_mean_size": 30.0}}}]}